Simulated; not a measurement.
{"formula": "Cs2SiBrCl5", "space_group": "I4mm", "property": "effective masses", "method": {"name": "r²SCAN+rVV10 without spin–orbit coupling or phonons, as the bare bands' conductivity masses, averaged over each edge's carriers at 300 K", "program": "The DFT code and BoltzTraP2 26.3.1", "known_error": "In our tests against HSE06 with spin–orbit coupling, r²SCAN's mean masses were 8% off for the electrons of 12 semiconductors and 13% off for the holes of nine, which were mostly too light."}, "notes": ["A carrier's mass is the harmonic mean over directions.", "The distance to the next band is the least at one k-point, among the states within 0.1 eV of the edge.", "Spin–orbit coupling splits a degenerate valence top, and can make the holes' density-of-states mass lighter.", "The remaining notes are on the crystal's structure and ground state.", "The gap of a halide in r²SCAN+rVV10 is typically 25 to 35% too narrow, by our tests."], "values": {"electron_mass_mₑ": 0.61, "electron_masses_by_direction_mₑ": {"in the ab plane": 0.64, "along c": 0.55}, "electron_density_of_states_mass_mₑ": 0.59, "effective_density_of_conduction_states_at_300_K_per_cm3": 1.1e+19, "conduction_bottom_at": "Γ", "distance_to_the_next_conduction_band_eV": 3.17, "hole_mass_mₑ": 2.3, "hole_masses_by_direction_mₑ": {"in the ab plane": 3.1, "along c": 1.5}, "hole_density_of_states_mass_mₑ": 3.9, "effective_density_of_valence_states_at_300_K_per_cm3": 2e+20, "valence_top_at": "Γ", "distance_to_the_next_valence_band_eV": 0.0}, "structure": {"cell": {"a": 7.257, "c": 10.016}, "sites": [["Cs", "4b", 0, 0.5, 0], ["Si", "2a", 0, 0, 0.2476], ["Br", "2a", 0, 0, 0.4914], ["Cl", "2a", 0, 0, 0.026], ["Cl", "8c", 0.2172, 0.2172, 0.2496]], "relaxed_in": "r²SCAN+rVV10", "starting_structure": "a calculated one from the Alexandria database"}, "ground_state": {"method": "r²SCAN+rVV10", "program": "dft", "energy_above_hull_meV_per_atom": 15, "magnetic_order": "none"}, "notes_on_the_results": {"notes": ["Two bands meet at the valence top, to within 5 meV."]}, "run_times": {"this_property": ["r²SCAN+rVV10 single point with band energies (9 atoms, 75 k-points, bands at 27 k-points): 27 s on 4 vCPUs (Intel Xeon).", "r²SCAN+rVV10 single point with band energies, 4 runs (9 atoms, 75 k-points): from 14 s (bands at 137 k-points) to 27 s (bands at 320 k-points) on 16 vCPUs (Intel Xeon), summing to 86 s.", "BoltzTraP2, band interpolation and Boltzmann transport (9 atoms, 4 bands, 319 irreducible k-points): 6 s on 4 vCPUs (AMD EPYC).", "Together these used 25 vCPU-minutes."]}}